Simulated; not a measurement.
{"series": "RuCl2(CO)3* + AlH2* → RuCl(CO)3* + AlH2Cl*, on the clean faces of conductors", "what_changes": "the face", "about": "These values are gathered from the members' own records, and the series may have further members that aren't given here. A pair of members is compared in the methods that have both. The methods disagree on it if two put it in opposite orders, each by more than any stated margin, and it's otherwise too close to tell if one is within that margin. Signs are counted likewise. A percentage is null where the mean size is within the margin. Agreement between methods doesn't show that they're right.", "quantities": [{"quantity": "the reaction's energy, in eV", "methods_and_checks": ["Plane-wave PAW DFT. rev-vdW-DF2 made the structures and vibrations, from starts that learned potentials proposed, and r²SCAN+rVV10, optB88-vdW and RPBE are single points on those structures. optB88-vdW is close kin to rev-vdW-DF2, so their agreement shows little, and RPBE has no dispersion, so it binds large fragments too weakly. A star marks what is adsorbed. Each fragment is alone in its cell on a clean face, where a film that grows is crowded and rough. Energies are electronic, with no zero-point energy unless they say so. Against 9 binding energies of H, O and small molecules on Ru, Rh and Ir, derived from measurements, the mean absolute error was 0.33 eV (29% of the mean size) in rev-vdW-DF2, 0.49 (43%) in r²SCAN+rVV10, 0.33 (29%) in optB88-vdW and 0.29 (25%) in RPBE. In rev-vdW-DF2, all of them were too strong. RPBE's error is mostly that of NH₃ and two alkanes, which it binds too weakly or not at all. In rev-vdW-DF2, 7 differences between them of over 0.2 eV (0.61 on average) were 25% off, and 100% had the right sign. So rev-vdW-DF2 missed our pass mark (0.2 eV and 25%, with differences under 50% off and 85% right in sign). Trends between faces are barely tested. No measured case had a halogen, a precursor or a large ligand, or was on Mo or a compound. In all 26 whole reactions that were checked against tabulated enthalpies (of metal halides, carbonyls and RuO₄), all four methods put the way from the gaseous precursor to the film too far uphill, by a mean 1.6 to 1.9 eV a molecule (47% to 57% of the mean size). Their spread doesn't show this error, and how it's shared among the steps is unknown."], "members": [{"member": "Ru(0001)", "note": "RuCl(CO)3* has a ligand that touches its Ru only by another atom than the usual C, which is 2.65 Å away.", "rev-vdW-DF2": -1.19, "r²SCAN+rVV10": -1.39, "optB88-vdW": -1.12, "RPBE": -1.28}, {"member": "RuAl(100)", "rev-vdW-DF2": -0.97, "r²SCAN+rVV10": -1.2, "optB88-vdW": -0.84, "RPBE": -0.69}, {"member": "RuAl(110)", "rev-vdW-DF2": -1.55, "r²SCAN+rVV10": -1.75, "optB88-vdW": -1.46, "RPBE": -1.57}], "agreement": {"margin": 0.05, "all methods but RPBE": {"on_each_member's_sign": {"agree": 3, "disagree": 0}, "on_each_pair's_order": {"agree": 3, "disagree": 0}}, "all methods": {"on_each_member's_sign": {"agree": 3, "disagree": 0}, "on_each_pair's_order": {"agree": 3, "disagree": 0}}, "r²SCAN+rVV10 against rev-vdW-DF2": {"on_each_member's_sign": {"agree": 3, "disagree": 0}, "on_each_pair's_order": {"agree": 3, "disagree": 0}, "mean_difference": -0.21, "mean_absolute_difference_as_percent_of_the_mean_size": 17.0, "mean_absolute_difference_in_changes_between_members_as_percent_of_their_mean_size": 5.2}, "optB88-vdW against rev-vdW-DF2": {"on_each_member's_sign": {"agree": 3, "disagree": 0}, "on_each_pair's_order": {"agree": 3, "disagree": 0}, "mean_difference": 0.0967, "mean_absolute_difference_as_percent_of_the_mean_size": 7.8, "mean_absolute_difference_in_changes_between_members_as_percent_of_their_mean_size": 10.3}, "RPBE against rev-vdW-DF2": {"on_each_member's_sign": {"agree": 3, "disagree": 0}, "on_each_pair's_order": {"agree": 3, "disagree": 0}, "mean_difference": 0.0567, "mean_absolute_difference_as_percent_of_the_mean_size": 10.5, "mean_absolute_difference_in_changes_between_members_as_percent_of_their_mean_size": 63.8}}}, {"quantity": "the barrier, as the rise from the reactants to the highest of them, the top and the products, in eV", "methods_and_checks": ["Plane-wave PAW DFT. rev-vdW-DF2 made the structures and vibrations, from starts that learned potentials proposed, and r²SCAN+rVV10, optB88-vdW and RPBE are single points on those structures. optB88-vdW is close kin to rev-vdW-DF2, so their agreement shows little, and RPBE has no dispersion, so it binds large fragments too weakly. A star marks what is adsorbed. Each fragment is alone in its cell on a clean face, where a film that grows is crowded and rough. Energies are electronic, with no zero-point energy unless they say so. Against 15 barriers of small molecules on Ru, Rh, Ir and NiAl, derived from measurements (three are those of functionals that match molecular beams, one of them RPBE), the mean absolute error was 0.41 eV (46% of the mean size) in rev-vdW-DF2, 0.50 (55%) in r²SCAN+rVV10, 0.35 (39%) in optB88-vdW and 0.16 (18%) in RPBE. On average rev-vdW-DF2 put the 7 from the gas 0.56 eV (77%) too low, the 5 splittings on the surface 0.29 eV (31%) too low and the 3 recombinations 0.28 eV (22%) too high. In rev-vdW-DF2, 29 differences between them of over 0.2 eV (0.87 on average) were 58% off, and 86% had the right sign. So rev-vdW-DF2 missed our pass mark (0.2 eV and 25%, with differences under 50% off and 85% right in sign). RPBE met it. Trends between faces are barely tested. No measured case had a halogen, a precursor or a large ligand, or was on Mo or a silicide. In all 26 whole reactions that were checked against tabulated enthalpies (of metal halides, carbonyls and RuO₄), all four methods put the way from the gaseous precursor to the film too far uphill, by a mean 1.6 to 1.9 eV a molecule (47% to 57% of the mean size). Their spread doesn't show this error, and how it's shared among the steps is unknown."], "members": [{"member": "Ru(0001)", "note": "RuCl(CO)3* has a ligand that touches its Ru only by another atom than the usual C, which is 2.65 Å away. ", "rev-vdW-DF2": 0.25, "r²SCAN+rVV10": 0.27, "optB88-vdW": 0.22, "RPBE": 0.21}, {"member": "RuAl(100)", "note": "On the lowest proposed path DFT couldn't converge this step's saddle, so the barrier is only an estimate, which may be too high or too low.", "r²SCAN+rVV10": 0.71, "optB88-vdW": 0.69, "RPBE": 0.82}, {"member": "RuAl(110)", "rev-vdW-DF2": 0.8, "r²SCAN+rVV10": 0.95, "optB88-vdW": 0.76, "RPBE": 0.75}]}]}